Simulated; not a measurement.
{"material": "amorphous SiO₂/largely crystalline HfO₂ with an oxide layer of 75% Li and 25% Ga", "family": "dipole layers between amorphous silica and largely crystalline hafnia", "design": {"dopant": "Li", "codopant": "Ga", "share": 25}, "added_cations_1e14_per_cm2": {"Ga": 1.81, "Li": 5.44}, "method": "Learned potentials made this structure. NEP89 quenched the two films, and PET-MAD relaxed them, and then, with every mass set to 25 u, melted the middle of the stack at 5000 K, held it at 3200 K for 4.5 ps, cooled it to 1400 K in 9 ps and then to 100 K, and relaxed it. r²SCAN at 500 eV (PAW, Γ point, dipole correction) then relaxed it for up to 12 steps, towards 0.12 eV/Å. Atoms tagged 0 stayed where the potentials put them, and those tagged 2 moved as one body. The undoped stacks' and crystalline oxides' values were calculated beforehand in the DFT code, with the same PAW files. A threshold shift is the vacuum step of a blank, which is the same stack with a layer of HfO₂, less this stack's.", "check_against_measurements": "This method missed its check: for six elements, differences between mean shifts were 0.32 V off, where 0.25 was allowed and predicting no change gives 0.44. That supports a large change's direction, and not its size. The other quantities are unchecked. No measured shift was compared for Ga. No measured shift was compared for Li.", "limits": "There is no silicon channel, gate metal or fixed charge, and the layer was put at the interface by hand. The potentials have no explicit long-range electrostatics. PET-MAD's energies favour large dipoles more than r²SCAN's do, so it probably exaggerates differences between layers. The slab's free faces can set its gap. The melt's height is fixed by an assumed volume for each oxide, which the added thickness mostly repeats.", "note": "This is one small glass. Its step scatters from glass to glass by 0.6 to 1.2 V, depending on the layer, so only the mean of many is a prediction. A state's shares are as the DFT code divides it among the atoms, and another division would give other shares.", "zero_of_the_shifts": "The blank only adds HfO₂ to HfO₂, which should shift nothing, yet its vacuum step lies 0.26 ± 0.05 V from that of the stack with no layer, for an unknown cause. So the zero of these shifts is unsure by about that much, and those from the blank were mostly more negative than the measured ones.", "threshold_shift_of_all_cells_V": {"mean": -0.715, "standard_error": 0.075, "cells": 126, "mean_from_the_stack_with_no_layer": -0.449}, "r2SCAN": {"vacuum_step_hafnia_less_silica_eV": -0.809, "slab_gap_eV": 3.936, "highest_filled_state_shares": {"Si": 0.0, "O": 0.95, "Hf": 0.05, "Li": 0.0, "Ga": 0.0}, "lowest_empty_state_shares": {"Si": 0.0, "O": 0.43, "Hf": 0.57, "Li": 0.0, "Ga": 0.0}, "threshold_shift_V": -1.104, "largest_force_left_eV_per_angstrom": 0.1, "dopants": {"Ga": {"effective_coordination_number": 3.93, "oxygen_bond_angstrom": 1.836, "share_of_its_oxygens_on_Si": 0.25, "share_of_its_oxygens_on_Hf": 0.88}, "Li": {"effective_coordination_number": 2.95, "oxygen_bond_angstrom": 1.95, "share_of_its_oxygens_on_Si": 0.47, "share_of_its_oxygens_on_Hf": 0.6}}, "Si_O_Si_bridges": 42, "oxygens_on_one_Si": 12, "O_O_bonds": 0}, "structure_from_the_learned_potentials": {"cell_angstrom": [10.5, 10.5, 28.0], "elements": "Si Si O O O O Si Si O Si Si Si O O Si O O O O O Si Si Si O Si Si O O Si Si O Si O O O O O Si Si O O O O O O O O O O O Si O Si O O O Si O O O Si O O O O O O O O Si Si O O O O O O O O Hf Hf O Hf Hf O O Hf O O Hf Hf O O O Hf O O O O O O O Hf O O Hf Hf Hf Hf O O Hf Hf O O O Hf Hf O O O O O O Hf O O Hf Hf O O O O Hf O O Hf O O O Hf O Hf O Li Li Ga O O O Li Li O Li Ga Li O O", "tags": "01010001011101111101010101100000111011110001101110110101101000011001101012222211222222211221121212121111111222211221222111212212121221111122111111111111111111", "positions_angstrom": [[0.085, 1.847, 6.46], [0.94, 7.973, 9.386], [5.733, 1.923, 9.123], [10.093, 3.613, 10.093], [9.48, 2.924, 5.829], [9.494, 8.159, 6.4], [8.336, 3.964, 6.456], [9.989, 9.034, 11.714], [6.788, 7.422, 6.17], [3.196, 3.145, 11.493], [6.83, 2.019, 10.302], [5.411, 1.27, 12.759], [6.843, 3.628, 5.881], [3.244, 6.875, 11.747], [4.826, 7.072, 11.284], [3.381, 4.417, 12.484], [5.648, 5.7, 11.223], [9.365, 8.135, 15.803], [8.656, 5.58, 6.352], [7.271, 8.879, 14.149], [0.212, 9.227, 6.751], [0.311, 3.73, 11.565], [4.4, 2.756, 8.728], [9.728, 3.221, 12.653], [8.275, 7.118, 6.832], [8.843, 7.035, 9.842], [8.842, 8.393, 10.735], [4.267, 8.167, 5.389], [3.259, 9.254, 6.139], [3.869, 7.798, 8.507], [1.657, 8.867, 6.028], [5.261, 3.991, 6.142], [9.739, 8.253, 13.183], [8.199, 5.813, 10.639], [4.507, 3.597, 16.094], [4.216, 2.88, 5.517], [5.576, 8.026, 12.34], [9.028, 0.93, 15.801], [5.935, 7.986, 13.922], [3.592, 3.432, 9.942], [1.594, 2.156, 5.911], [10.28, 0.24, 6.264], [2.362, 7.375, 8.935], [4.739, 7.877, 9.874], [0.919, 8.541, 10.938], [8.092, 7.309, 8.452], [8.337, 1.68, 9.739], [4.232, 2.046, 11.964], [6.899, 3.52, 10.864], [3.715, 9.208, 7.71], [7.096, 4.99, 11.504], [10.045, 0.076, 11.942], [5.203, 6.975, 6.068], [7.593, 4.88, 13.016], [8.313, 3.641, 8.037], [9.328, 10.394, 14.602], [8.861, 8.833, 14.455], [0.012, 2.103, 8.062], [10.386, 6.745, 9.388], [4.516, 6.73, 7.508], [3.172, 1.799, 6.188], [5.078, 5.465, 5.443], [3.427, 1.845, 7.799], [1.626, 2.735, 11.551], [0.979, 5.229, 11.932], [3.462, 0.288, 5.632], [4.916, 3.97, 7.755], [10.011, 0.792, 17.101], [6.545, 1.006, 11.552], [9.313, 2.744, 8.93], [2.411, 5.702, 12.6], [0.502, 9.185, 8.37], [2.271, 6.347, 14.083], [4.36, 4.237, 20.798], [1.884, 2.482, 22.556], [4.693, 5.987, 22.61], [9.943, 2.479, 22.611], [1.884, 5.984, 22.557], [2.491, 8.414, 16.317], [9.068, 7.542, 17.75], [3.25, 9.484, 21.083], [7.133, 9.485, 22.555], [5.838, 7.733, 22.184], [0.586, 4.229, 22.186], [4.36, 0.735, 20.799], [1.832, 7.734, 20.597], [0.585, 7.73, 22.184], [0.41, 8.807, 18.425], [10.329, 5.038, 14.866], [0.589, 0.73, 22.186], [8.501, 9.482, 21.083], [2.014, 4.035, 16.807], [5.81, 1.995, 17.969], [9.613, 0.731, 20.798], [5.83, 2.237, 15.895], [7.083, 7.73, 20.597], [1.876, 1.234, 14.978], [1.884, 9.482, 22.556], [1.82, 1.069, 17.854], [7.134, 5.985, 22.557], [8.339, 2.341, 18.985], [3.058, 9.469, 18.963], [8.023, 4.186, 18.077], [7.457, 3.533, 16.014], [4.588, 0.069, 13.426], [2.16, 7.743, 18.254], [3.951, 4.38, 17.829], [3.249, 5.986, 21.083], [5.835, 0.733, 22.185], [4.692, 9.483, 22.61], [7.13, 2.482, 22.555], [3.191, 10.132, 14.819], [0.302, 0.158, 18.856], [9.943, 5.98, 22.608], [1.833, 4.233, 20.6], [4.259, 6.225, 16.648], [8.5, 2.48, 21.084], [8.5, 5.981, 21.083], [4.69, 2.486, 22.611], [8.679, 9.68, 18.926], [3.517, 2.656, 18.945], [8.696, 5.915, 19.018], [9.61, 4.229, 20.799], [5.611, 10.01, 18.666], [3.25, 2.485, 21.083], [7.082, 0.732, 20.599], [4.31, 0.69, 16.29], [5.835, 4.234, 22.186], [1.068, 2.256, 16.43], [7.08, 4.234, 20.6], [6.03, 4.886, 18.014], [1.833, 0.735, 20.598], [9.611, 7.732, 20.796], [6.37, 6.266, 16.529], [7.529, 0.766, 16.356], [3.084, 6.018, 18.928], [7.206, 0.613, 18.466], [0.536, 6.563, 17.574], [4.361, 7.735, 20.796], [9.943, 9.48, 22.61], [4.036, 0.756, 18.263], [9.69, 2.291, 15.211], [8.772, 4.019, 14.385], [7.017, 7.813, 17.511], [2.447, 8.714, 12.061], [8.974, 1.483, 11.907], [0.405, 5.072, 16.578], [8.355, 5.776, 16.628], [1.869, 9.307, 13.659], [4.574, 8.42, 14.736], [0.476, 4.4, 19.228], [5.985, 8.212, 19.086], [6.2, 2.077, 13.902], [0.655, 0.406, 13.52], [3.396, 7.093, 15.344], [0.863, 7.834, 14.376], [6.206, 6.539, 14.553], [10.072, 3.735, 17.59]]}, "structure_after_r2SCAN": {"cell_angstrom": [10.5, 10.5, 28.0], "elements": "Si Si O O O O Si Si O Si Si Si O O Si O O O O O Si Si Si O Si Si O O Si Si O Si O O O O O Si Si O O O O O O O O O O O Si O Si O O O Si O O O Si O O O O O O O O Si Si O O O O O O O O Hf Hf O Hf Hf O O Hf O O Hf Hf O O O Hf O O O O O O O Hf O O Hf Hf Hf Hf O O Hf Hf O O O Hf Hf O O O O O O Hf O O Hf Hf O O O O Hf O O Hf O O O Hf O Hf O Li Li Ga O O O Li Li O Li Ga Li O O", "tags": "01010001011101111101010101100000111011110001101110110101101000011001101012222211222222211221121212121111111222211221222111212212121221111122111111111111111111", "positions_angstrom": [[0.085, 1.847, 6.46], [0.932, 7.952, 9.362], [5.733, 1.923, 9.123], [10.096, 3.615, 10.076], [9.48, 2.924, 5.829], [9.494, 8.159, 6.4], [8.336, 3.964, 6.456], [10.007, 8.998, 11.663], [6.788, 7.422, 6.17], [3.192, 3.104, 11.453], [6.847, 1.967, 10.283], [5.361, 1.129, 12.617], [6.843, 3.628, 5.881], [3.31, 6.813, 11.701], [4.884, 7.027, 11.238], [3.408, 4.342, 12.478], [5.696, 5.647, 11.19], [9.426, 8.081, 15.713], [8.656, 5.58, 6.352], [7.316, 8.849, 14.098], [0.212, 9.227, 6.751], [0.331, 3.729, 11.539], [4.4, 2.756, 8.728], [9.752, 3.25, 12.629], [8.275, 7.118, 6.832], [8.855, 6.991, 9.824], [8.853, 8.353, 10.702], [4.267, 8.167, 5.389], [3.259, 9.254, 6.139], [3.869, 7.798, 8.507], [1.657, 8.867, 6.028], [5.261, 3.991, 6.142], [9.765, 8.186, 13.11], [8.231, 5.753, 10.613], [4.612, 3.546, 15.963], [4.216, 2.88, 5.517], [5.656, 7.996, 12.26], [9.088, 0.888, 15.664], [5.987, 7.957, 13.842], [3.578, 3.46, 9.915], [1.594, 2.156, 5.911], [10.28, 0.24, 6.264], [2.362, 7.375, 8.935], [4.767, 7.862, 9.85], [0.935, 8.507, 10.909], [8.092, 7.309, 8.452], [8.352, 1.654, 9.708], [4.217, 1.967, 11.84], [6.939, 3.44, 10.918], [3.715, 9.208, 7.71], [7.141, 4.935, 11.503], [10.047, 0.044, 11.871], [5.203, 6.975, 6.068], [7.644, 4.857, 13.016], [8.313, 3.641, 8.037], [9.402, 10.341, 14.485], [8.909, 8.788, 14.375], [0.012, 2.103, 8.062], [10.392, 6.715, 9.346], [4.516, 6.73, 7.508], [3.172, 1.799, 6.188], [5.078, 5.465, 5.443], [3.427, 1.845, 7.799], [1.622, 2.7, 11.517], [1.037, 5.217, 11.858], [3.462, 0.288, 5.632], [4.916, 3.97, 7.755], [10.078, 0.71, 16.948], [6.524, 0.881, 11.452], [9.313, 2.744, 8.93], [2.467, 5.651, 12.549], [0.502, 9.185, 8.37], [2.342, 6.303, 14.024], [4.44, 4.097, 20.614], [1.963, 2.342, 22.372], [4.772, 5.847, 22.426], [10.022, 2.34, 22.426], [1.963, 5.844, 22.372], [2.531, 8.342, 16.178], [9.162, 7.47, 17.639], [3.329, 9.344, 20.899], [7.212, 9.345, 22.37], [5.917, 7.593, 22.0], [0.665, 4.089, 22.001], [4.439, 0.595, 20.615], [1.912, 7.594, 20.413], [0.664, 7.59, 22.0], [0.514, 8.729, 18.3], [10.531, 4.987, 14.736], [0.668, 0.59, 22.002], [8.58, 9.343, 20.899], [2.129, 3.928, 16.69], [5.87, 1.854, 17.842], [9.692, 0.591, 20.614], [5.861, 2.122, 15.761], [7.162, 7.59, 20.413], [1.926, 1.185, 14.817], [1.963, 9.342, 22.372], [1.891, 0.955, 17.68], [7.214, 5.846, 22.373], [8.45, 2.193, 18.805], [3.155, 9.336, 18.793], [8.101, 4.032, 17.913], [7.51, 3.371, 15.931], [4.501, -0.086, 13.197], [2.25, 7.631, 18.107], [4.051, 4.265, 17.723], [3.328, 5.846, 20.899], [5.914, 0.593, 22.001], [4.771, 9.343, 22.426], [7.21, 2.342, 22.371], [3.187, 10.045, 14.69], [0.372, 0.076, 18.683], [10.022, 5.841, 22.424], [1.912, 4.093, 20.416], [4.336, 6.167, 16.558], [8.579, 2.34, 20.9], [8.579, 5.841, 20.898], [4.769, 2.346, 22.427], [8.742, 9.514, 18.733], [3.591, 2.518, 18.783], [8.765, 5.787, 18.808], [9.69, 4.089, 20.615], [5.69, 9.855, 18.47], [3.329, 2.345, 20.899], [7.162, 0.592, 20.414], [4.356, 0.597, 16.129], [5.914, 4.094, 22.002], [1.133, 2.18, 16.286], [7.159, 4.095, 20.416], [6.12, 4.773, 17.88], [1.912, 0.595, 20.414], [9.69, 7.592, 20.612], [6.445, 6.136, 16.384], [7.591, 0.665, 16.202], [3.15, 5.881, 18.776], [7.269, 0.47, 18.289], [0.615, 6.471, 17.462], [4.44, 7.595, 20.612], [10.022, 9.341, 22.426], [4.109, 0.621, 18.105], [9.738, 2.257, 15.092], [8.855, 4.085, 14.418], [7.123, 7.656, 17.367], [2.515, 8.71, 11.961], [9.043, 1.505, 11.918], [0.573, 4.992, 16.448], [8.427, 5.584, 16.341], [1.85, 9.236, 13.555], [4.636, 8.395, 14.66], [0.548, 4.325, 19.06], [6.04, 8.062, 18.899], [6.126, 1.904, 13.789], [0.704, 0.358, 13.398], [3.496, 7.036, 15.242], [0.907, 7.739, 14.299], [6.214, 6.489, 14.432], [10.174, 3.655, 17.426]]}, "run_times": ["melt and quench of 2 cells with the learned potential PET-MAD, 64 runs (158 atoms): 2,067 to 6,569 s each on 4 vCPUs (AMD EPYC, Intel Xeon).", "r²SCAN relaxation, 126 runs (158 atoms): 96 to 869 s each on 16 vCPUs (AMD EPYC, Intel Xeon).", "HSE06 single point, 4 runs (158 atoms): 362 to 880 s each on 16 vCPUs (AMD EPYC, Intel Xeon)."]}